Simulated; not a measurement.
{"formula": "K2YbI4", "space_group": "I4/mmm", "property": "relaxed structure and formation energy", "method": {"name": "r²SCAN+rVV10", "program": "our DFT code", "known_error": "On compounds with a large volume per atom in our tests, it missed measured formation enthalpies by 0.06 eV per atom and volumes by 1.7% on average. Its competing phases and elements may have used any of our builds. Put on one zero, their energies agreed within 0.13 meV per atom in nine of ten, but about one magnetic run in fifty ended in another state."}, "notes": ["A learned potential took the relaxation's first steps, and DFT finished it. No distortion of lower symmetry was looked for, except any that an order of spins or orbitals brings, so the crystal may be unstable against one.", "The values with spin–orbit coupling rest on a further run, with no atom moved. All the others leave it out. In our tests on six compounds, our DFT code and VASP differed by 0.01 eV per atom on average in the coupling's effect on the formation energy.", "The hull is built from a list of measured and predicted phases of these elements, in the same method. Most of those were relaxed by a learned potential and then loosely by DFT, which in a few left the potential's cell as it was.", "A label such as I1 counts that element's sites, in the structure's order.", "The formation energy is relative to bcc K, fcc Yb and solid I₂.", "Our list of phases has no other structure of this formula, so none was compared.", "r²SCAN binds trivalent Yb too weakly, by about 0.6 eV for each Yb atom beyond its usual error, and divalent YbCl₂ by 0.4, in our tests against measurement.", "With spin–orbit coupling a gap in r²SCAN+rVV10 is usually too narrow, so it needn't be nearer the real one than the gap without."], "structure": {"cell": {"a": 6.007, "c": 17.688}, "sites": [["K", "4e", 0, 0, 0.3651], ["Yb", "2a", 0, 0, 0], ["I", "4c", 0, 0.5, 0], ["I", "4e", 0, 0, 0.1733]], "relaxed_in": "r²SCAN+rVV10", "before_relaxation": {"source": "a calculated one from the Alexandria database", "space_group": "I4/mmm", "cell": {"a": 6.113, "c": 17.987}, "sites": [["K", "4e", 0, 0, 0.3624], ["Yb", "2a", 0, 0, 0], ["I", "4c", 0, 0.5, 0], ["I", "4e", 0, 0, 0.1713]]}}, "values": {"formation_energy_eV_per_atom": -1.627, "energy_above_hull_meV_per_atom": 92, "cohesive_energy_eV_per_atom": 3.04, "band_gap_eV": 0.97, "gap_is_direct": true, "least_direct_gap_eV": 0.97, "density_g_per_cm3": 3.95, "volume_Å3_per_atom": 45.59, "magnetic_order": "none", "formation_energy_with_spin_orbit_eV_per_atom": -1.594, "band_gap_with_spin_orbit_eV": 0.43, "least_direct_gap_with_spin_orbit_eV": 0.43, "dimensions_of_bonding": 3, "is_polar": false, "nearest_neighbours_Å": {"Yb–I": 3.0, "K–I": 3.39}, "neighbours": {"K": "9 I (1 at 3.39, 4 at 3.84 and 4 at 4.30 Å)", "Yb": "6 I (4 at 3.00 and 2 at 3.07 Å) [YbI₆ octahedron]", "I1": "2 Yb at 3.00 Å (180° apart) and 4 K at 3.84 Å", "I2": "1 Yb at 3.07 Å and 5 K (1 at 3.39 and 4 at 4.30 Å)"}, "lowest_mixture_of_other_formulas": [{"formula": "KYbI3", "space_group": "Cmcm", "share_of_atoms": 0.714, "formation_energy_eV_per_atom": -1.729, "structure_is_by_analogy": true}, {"formula": "KI", "space_group": "Fm-3m", "share_of_atoms": 0.286, "formation_energy_eV_per_atom": -1.693, "structure_is_from": "the Materials Project"}], "energy_above_that_mixture_meV_per_atom": 92}, "notes_on_the_results": {"notes": ["Through its 6 I, Yb shares corners with 4 Yb (Yb–I–Yb 180°). That count leaves out K.", "No moments survive from a start with parallel spins.", "The band gap is direct, at Γ. r²SCAN puts ytterbium's filled 4f states too high, so the real gap may be much wider than r²SCAN's."]}, "run_times": {"relaxation_and_ground_state": ["The learned potential PET-MAD, first guess at the structure, which DFT may not use (7 atoms): 13 s on 4 vCPUs (Intel Xeon).", "Our DFT code, r²SCAN+rVV10 single point, 3 runs (7 atoms): from 15 s (32 k-points) to 27 s (6×6×6 k-mesh) on 4 vCPUs (Intel Xeon), summing to 69 s.", "Our DFT code, r²SCAN+rVV10 relaxation (7 atoms, 75 k-points, 6 steps): 57 s on 4 vCPUs (Intel Xeon).", "Our DFT code, r²SCAN+rVV10 relaxation (7 atoms, 147 k-points, 2 steps): 13 s on 16 vCPUs (Intel Xeon).", "Our DFT code, r²SCAN+rVV10 single point with band energies, 2 runs (7 atoms, 75 k-points): 14 s (bands at 3 k-points) and 33 s (bands at 58 k-points) on 4 vCPUs (Intel Xeon).", "Our DFT code, r²SCAN+rVV10+SOC single point with band energies, 2 runs (7 atoms, 32 k-points): 5 s (with a search for the band edges over many further k-points) and 10 s (bands at 7 k-points) on 16 vCPUs.", "Together these used 20 vCPU-minutes."]}}